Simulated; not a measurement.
{"material": "amorphous In₄₁Zn₄₀Hf₁₉ oxide", "nominal_atomic_percent": {"Hf": 7.93, "In": 17.12, "O": 58.25, "Zn": 16.7}, "how_its_cells_were_made": "The learned potential PET-MAD-S 1.6 cooled 6 melts of about 101 atoms (starting temperature 3000 to 4400 K) at 67 to 240 K/ps, with its pressure corrected to DFT's, to 45% of their starting temperature, and then to 300 K in a few ps. VASP, in r²SCAN+rVV10 without spin, then relaxed each glass's atoms and volume at 0 K. Springs kept the hot anions from pairing. So fast a quench leaves more disorder than a real glass has, and the composition may really crystallise or unmix.", "cell": "Number 4 of 6. One cell's values scatter about the glass's.", "atoms_in_the_cell": {"Hf": 8, "In": 16, "O": 57, "Zn": 17}, "structure": {"method": "A learned potential's quench, last relaxed in r²SCAN+rVV10 by our DFT code.", "cubic_cell_side_angstrom": 10.872, "positions_angstrom": {"Hf": [[10.56, 5.37, 9.15], [7.79, 6.56, 10.6], [1.74, 4.3, 3.97], [7.84, 5.06, 7.42], [6.82, 1.31, 8.25], [2.53, 4.75, 10.2], [4.82, 2.4, 3.63], [1.29, 0.43, 9.09]], "In": [[4.26, 9.96, 8.82], [1.51, 2.14, 1.43], [6.05, 8.16, 2.39], [4.57, 1.7, 10.83], [6.17, 10.6, 5.3], [9.82, 8.49, 5.56], [8.04, 8.71, 8.18], [3.95, 1.74, 6.73], [4.81, 6.89, 8.36], [9.86, 5.27, 5.12], [7.69, 0.84, 2.26], [6.67, 7.55, 5.58], [1.08, 7.52, 3.37], [3.43, 10.37, 2.97], [0.66, 3.04, 7.01], [10.78, 10.82, 3.53]], "O": [[4.28, 8.91, 1.78], [4.63, 1.12, 1.99], [8.58, 6.69, 6.13], [7.85, 9.35, 5.63], [0.43, 6.94, 5.42], [9.93, 9.11, 7.53], [5.8, 0.24, 9.89], [5.84, 3.46, 0.14], [0.44, 1.39, 10.7], [2.24, 9.72, 7.8], [2.26, 4.38, 6.06], [4.96, 2.33, 8.51], [9.32, 1.35, 3.41], [9.85, 4.5, 7.37], [3.8, 5.03, 8.61], [10.13, 8.8, 3.45], [2.95, 3.06, 0.24], [7.29, 6.86, 3.62], [3.09, 0.49, 9.92], [0.81, 5.66, 10.83], [0.7, 3.82, 2.25], [8.1, 4.07, 5.33], [4.17, 0.57, 4.75], [9.05, 4.76, 10.77], [6.4, 6.48, 1.12], [3.63, 5.83, 0.58], [0.37, 9.68, 9.88], [1.59, 0.4, 2.5], [7.55, 3.22, 8.51], [1.09, 3.9, 8.89], [0.98, 6.65, 8.34], [8.2, 10.82, 8.97], [7.38, 9.73, 1.81], [8.14, 1.53, 0.38], [2.3, 9.14, 4.4], [4.86, 3.15, 5.56], [3.67, 6.84, 6.51], [3.9, 8.16, 9.69], [5.3, 8.71, 4.42], [7.25, 8.37, 10.04], [10.27, 5.98, 3.13], [2.0, 1.36, 7.12], [6.66, 1.37, 3.97], [6.52, 5.68, 9.01], [6.12, 5.56, 6.24], [1.54, 8.19, 1.49], [7.81, 1.11, 6.48], [2.63, 6.13, 3.79], [0.11, 3.49, 4.99], [9.35, 7.39, 0.77], [8.86, 6.51, 8.72], [2.89, 2.87, 3.4], [10.86, 10.55, 5.56], [5.66, 4.1, 3.0], [6.09, 8.31, 7.49], [5.33, 0.13, 7.21], [10.51, 1.41, 8.16]], "Zn": [[9.56, 1.04, 10.0], [5.17, 4.96, 1.33], [6.72, 4.96, 4.29], [8.92, 7.4, 2.67], [3.23, 7.74, 0.64], [7.15, 10.11, 10.78], [7.76, 3.33, 10.65], [4.19, 4.84, 6.34], [8.35, 2.2, 4.92], [5.44, 4.06, 9.17], [10.43, 5.09, 1.38], [9.55, 0.22, 6.99], [1.89, 10.27, 5.99], [0.05, 8.42, 0.39], [1.81, 6.24, 6.66], [3.61, 7.7, 4.8], [0.78, 8.5, 8.38]]}}, "density": {"method": "The volume that VASP's r²SCAN+rVV10 gave after the learned potential's quench.", "known_error": "It was 4% from the measured density (root mean square) in 45 oxide glasses and dense films.", "g_per_cm3": 6.83}, "thermal_conductivity": {"method": "Calculated by the harmonic theory of Allen and Feldman, in r²SCAN+rVV10 without spin, by our plane-wave PAW DFT code. That relaxed the cell's atoms again at its volume, to 0.003 eV/Å, and found its force constants by perturbation theory, at 500 eV and Γ. They were interpolated to 4×4×4 wavevectors, with the long-ranged forces of the Born charges. A mode's diffusivity sums its couplings to the others by the heat flux, and we gave that sum's delta function a Gaussian's standard deviation of 0.97 meV, which is four spacings of the lower half of the modes. The modes have Bose–Einstein statistics, and the structure is frozen at every temperature. Anharmonicity, the long free paths of sound waves, any electrons' heat and a film's interfaces are left out.", "known_error": "It usually reads low, and it failed its check on films. For about 55 bulk oxide glasses at room temperature, it gave a median 0.8 of the measured value, and 0.65 to 1.1 for eight in ten. About a quarter of those were measured as diffusivities, which we multiplied by our own heat capacities. For 19 oxide and nitride films the median was 0.8 too, but that range was 0.5 to 1.6, and it predicted the changes between one laboratory's films no better than assuming none. In–Zn and In–Ga–Zn oxides read 0.45 to 0.75, and no oxide of Hf or Zr could be checked. Other temperatures are nearly unchecked, and the cold values can be much lower still, as Si₃N₄'s was at 100 K.", "at_300_k_w_per_m_k": 0.737, "along_x_y_and_z_at_300_k_w_per_m_k": [0.787, 0.709, 0.715], "by_temperature_w_per_m_k": {"100 K": 0.421, "150 K": 0.547, "200 K": 0.635, "250 K": 0.695, "300 K": 0.737, "400 K": 0.787, "500 K": 0.815, "600 K": 0.831}}, "dielectric_response": {"method": "Perturbation theory in r²SCAN+rVV10 by our DFT code, on a shifted 2×2×2 mesh, with the ions' part from the harmonic modes at Γ. One soft mode can dominate that part in a cell.", "known_error": "These weren't themselves checked against measurements. In 356 oxide cells both constants were a median 2% above those of a method in VASP, whose static constant erred by about 25% against measured oxides. That one was 1.6 to 1.8 times too high for five of nine films with much La or Zr, and only 0.4 to 0.6 of the four highest measured constants, those of Nb₂O₅, SrTa₂O₆, LaLuO₃ and a bismuth borate.", "electronic_dielectric_constant": 4.21, "static_dielectric_constant": 13.9, "mean_born_charges_e": {"Hf": 4.71, "In": 3.2, "O": -2.2, "Zn": 2.15}}, "notes_on_the_results": {"remarks": ["2 of the 6 melts showed Bragg peaks at first, and ended amorphous only when cooled again, faster."]}, "run_times": ["r²SCAN+rVV10 relaxation, perturbation theory with a field and Allen–Feldman sums in our DFT code (98 atoms): 739 s on 16 vCPUs (AMD EPYC)."]}